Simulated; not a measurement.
{"formula": "AgH2As3O9", "space_group": "P-1", "property": "spin–orbit splittings at the band edges", "method": {"name": "r²SCAN with spin–orbit coupling", "program": "dft", "known_error": "In our tests on 11 semiconductors with no atom heavier than tellurium, r²SCAN's split-off energies were typically 5% under the measured ones (in Carrier and Wei, arXiv:cond-mat/0403409), while its gaps are usually too narrow, and its spin splittings have had only one test against measurement (Sakano et al., arXiv:1205.3005)."}, "notes": ["The bands, and so the gap, were made self-consistent with spin–orbit coupling, with no atom moved.", "The crystal has an inversion, which with time reversal keeps every level twofold, so no band's spins are split.", "Coordinates of k are in the reciprocal axes of the conventional cell.", "The remaining notes are on the crystal's structure and ground state.", "r²SCAN puts Cu's and Ag's filled d levels too high, so such a compound's gap is typically 0.8 to 1.5 eV too narrow, and can close."], "structure": {"cell": {"a": 7.197, "b": 7.673, "c": 7.914, "alpha": 110.82, "beta": 106.55, "gamma": 105.59}, "sites": [["Ag", "2i", 0.2012, 0.175, 0.4598], ["H", "2i", 0.1463, 0.8179, 0.8944], ["H", "2i", 0.3669, 0.6303, 0.5719], ["As", "2i", 0.1278, 0.6501, 0.3319], ["As", "2i", 0.3166, 0.1685, 0.0484], ["As", "2i", 0.3441, 0.564, 0.0234], ["O", "2i", 0.099, 0.8541, 0.4566], ["O", "2i", 0.1054, 0.5561, 0.8534], ["O", "2i", 0.1159, 0.9308, 0.8815], ["O", "2i", 0.1853, 0.316, 0.0016], ["O", "2i", 0.2174, 0.5319, 0.4637], ["O", "2i", 0.3073, 0.715, 0.2356], ["O", "2i", 0.405, 0.2095, 0.281], ["O", "2i", 0.4122, 0.4332, 0.8207], ["O", "2i", 0.4888, 0.8131, 0.0394]], "relaxed_in": "r²SCAN", "starting_structure": "a measured one from the Crystallography Open Database"}, "values": {"r²SCAN_gap_without_the_coupling_eV": 1.44, "r²SCAN_gap_with_the_coupling_eV": 1.39, "valence_top_at": "near k = (−0.17, 0.42, 0.33)", "conduction_bottom_at": "Γ", "valence_spin_splitting_meV": 0, "valence_spin_splitting_coefficient_α_eV_Å": 0, "conduction_spin_splitting_meV": 0, "conduction_spin_splitting_coefficient_α_eV_Å": 0}, "ground_state": {"method": "r²SCAN", "program": "dft", "energy_above_hull_meV_per_atom": 0, "magnetic_order": "none"}, "notes_on_the_results": {"notes": ["Without the coupling, neither edge is a threefold level that lies clear of the other bands, so no split-off energy is given."]}, "run_times": {"this_property": ["r²SCAN+SOC single point with band energies (30 atoms, 36 k-points, with a search for the band edges over many further k-points): 42 s on 16 vCPUs (AMD EPYC)."]}}